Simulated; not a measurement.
{"formula": "CaLa4Si3O13", "space_group": "P6_3", "property": "phonon spectrum", "method": {"name": "harmonic phonons by finite displacements in r²SCAN", "program": "The DFT code for the forces and phonopy 4.13 for the interpolation, with our own scripts for the force constants and sums", "known_error": "In our tests of r²SCAN on insulators without moments, the highest optical frequency at Γ, without any longitudinal shift, was typically 1.3% from the measured one (91 crystals) and the entropy at 298 K 1.2% (62), with nine in ten within about 6 and 4%, but one soft polar mode was 30% too low."}, "notes": ["The force constants are from frozen waves at 4 distinct wavevectors, on a superlattice that is at least 14 Å across.", "The LO–TO splitting is from Born charges and ε∞ found by perturbation theory with r²SCAN.", "The sums over the modes are given whether or not the crystal survives to each temperature, and leave out anharmonicity and thermal expansion.", "An instability between the calculated wavevectors could be missed, as could a weak one to a uniform strain.", "The Debye temperature is that of a Debye spectrum with the same mean frequency, and can lie far from the usual one, which rests on the sound waves.", "The dispersion's lines are in the reciprocal axes of the conventional cell, and run from Γ up to the wave that doubles the primitive cell. A point with * is interpolated, which is least sure for the lowest branches, and can make a real mode imaginary. At ζ = 0 the longitudinal modes have their shift for that direction. Only the lowest and the highest modes are listed, and … stands for the rest.", "The remaining notes are on the crystal's structure and ground state.", "The gap in r²SCAN is typically 20 to 30% too narrow, by our tests."], "structure": {"cell": {"a": 9.653, "c": 7.143}, "sites": [["Ca", "2b", "1/3", "2/3", 0.0074], ["La", "2b", "1/3", "2/3", 0.5063], ["La", "6c", 0.0141, 0.769, 0.2539], ["Si", "6c", 0.0301, 0.6268, 0.7524], ["O", "2a", 0, 0, 0.212], ["O", "6c", 0.0713, 0.7541, 0.9237], ["O", "6c", 0.1023, 0.7379, 0.5648], ["O", "6c", 0.1285, 0.5314, 0.7724], ["O", "6c", 0.1619, 0.4906, 0.2421]], "relaxed_in": "r²SCAN", "starting_structure": "a calculated one from the Materials Project"}, "values": {"has_imaginary_modes": false, "highest_frequency_cm-1": 1014, "optical_frequencies_at_gamma_cm-1": [51, 51, 70, 70, 94, 98, 98, 100, 101, 101, 109, 109, 112, 113, 114, 114, 123, 128, 128, 129, 148, 148, 153, 166, 166, 167, 167, 167, 167, 180, 181, 191, 191, 195, 195, 202, 208, 208, 208, 211, 211, 211, 211, 216, 224, 224, 231, 236, 236, 236, 252, 252, 254, 254, 255, 255, 269, 269, 273, 279, 279, 281, 290, 293, 299, 368, 368, 369, 369, 371, 382, 382, 391, 391, 399, 409, 409, 441, 445, 445, 447, 478, 478, 480, 501, 501, 508, 508, 513, 513, 513, 519, 531, 531, 531, 541, 554, 563, 563, 852, 853, 853, 853, 859, 859, 863, 869, 869, 873, 873, 886, 913, 913, 919, 924, 924, 929, 940, 940, 958, 958, 963, 1014], "frequencies_at_zone_boundary_cm-1": {"M": [52, 53, 58, 60, 77, 78, 80, 87, 91, 94, 98, 107, 108, 108, 113, 114, 118, 121, 123, 123, 126, 128, 128, 132, 139, 142, 142, 146, 157, 159, 173, 175, 177, 181, 186, 191, 191, 196, 200, 202, 207, 211, 213, 214, 217, 218, 224, 228, 229, 235, 238, 244, 244, 246, 259, 259, 264, 265, 271, 272, 275, 280, 280, 281, 291, 294, 298, 299, 358, 365, 370, 372, 374, 378, 382, 387, 390, 407, 407, 423, 433, 455, 461, 464, 478, 478, 481, 500, 501, 507, 509, 510, 514, 519, 522, 526, 527, 546, 550, 563, 566, 567, 850, 851, 852, 856, 859, 860, 864, 866, 868, 875, 880, 880, 911, 911, 917, 920, 936, 936, 942, 949, 959, 988, 992, 1009], "A": [59, 59, 60, 60, 88, 88, 91, 91, 101, 101, 110, 110, 112, 112, 120, 120, 123, 123, 131, 131, 135, 135, 143, 143, 146, 146, 154, 154, 160, 160, 172, 172, 180, 180, 184, 184, 187, 187, 199, 199, 207, 207, 209, 209, 209, 209, 227, 227, 231, 231, 236, 236, 246, 246, 252, 252, 256, 256, 263, 263, 278, 278, 282, 282, 286, 286, 309, 309, 365, 365, 374, 374, 386, 386, 396, 396, 415, 415, 416, 416, 430, 430, 435, 435, 485, 485, 493, 493, 508, 508, 511, 511, 511, 511, 527, 527, 540, 540, 544, 544, 555, 555, 850, 850, 852, 852, 854, 854, 884, 884, 884, 884, 908, 908, 914, 914, 919, 919, 937, 937, 945, 945, 951, 951, 987, 987], "L": [68, 68, 78, 78, 85, 85, 93, 93, 99, 99, 102, 102, 109, 109, 113, 113, 122, 122, 129, 129, 131, 131, 140, 140, 146, 146, 159, 159, 164, 164, 173, 173, 181, 181, 185, 185, 189, 189, 196, 196, 205, 205, 212, 212, 216, 216, 221, 221, 234, 234, 239, 239, 246, 246, 249, 249, 266, 266, 269, 269, 274, 274, 282, 282, 288, 288, 302, 302, 365, 365, 370, 370, 384, 384, 393, 393, 404, 404, 412, 412, 432, 432, 458, 458, 488, 488, 491, 491, 504, 504, 513, 513, 514, 514, 525, 525, 540, 540, 544, 544, 554, 554, 849, 849, 853, 853, 854, 854, 885, 885, 888, 888, 894, 894, 906, 906, 922, 922, 934, 934, 954, 954, 962, 962, 985, 985]}, "dispersion_cm-1": {"(ζ, 0, 0)": {"ζ = 0": [0, 0, 0, 51, 59, 70, 70, 94, 98, 99, 100, 101, 101, 109, 109, 112, 113, 114, 114, 123, 128, 128, "…", 955, 958, 963, 1002, 1014], "ζ = 1/4*": [29, 32, 54, 63, 65, 72, 75, 88, 91, 96, 97, 100, 105, 109, 110, "…", 948, 960, 974, 1000, 1012], "ζ = 1/2": [52, 53, 58, 60, 77, 78, 80, 87, 91, 94, 98, 107, 108, 108, 113, "…", 949, 959, 988, 992, 1009]}, "(ζ, ζ, 0)": {"ζ = 0": [0, 0, 0, 51, 59, 70, 70, 94, 98, 99, 100, 101, 101, 109, 109, 112, 113, 114, 114, 123, 128, 128, "…", 955, 958, 963, 1002, 1014], "ζ = 1/3*": [54, 63, 63, 68, 68, 71, 80, 88, 88, 93, 103, 103, 110, 110, 116, 117, 117, 120, 123, 123, 126, 126, 128, "…", 933, 940, 955, 955, 991, 1000, 1000], "ζ = 1/2": [52, 53, 58, 60, 77, 78, 80, 87, 91, 94, 98, 107, 108, 108, 113, "…", 949, 959, 988, 992, 1009]}, "(0, 0, ζ)": {"ζ = 0": [0, 0, 0, 51, 51, 70, 70, 94, 98, 98, 101, 101, 102, 109, 109, 113, 114, 114, 116, 128, 128, 128, 129, 148, 148, "…", 940, 940, 952, 958, 958, 969, 1014], "ζ = 1/4*": [32, 36, 65, 68, 70, 72, 75, 98, 98, 100, 101, 102, 107, 108, 112, "…", 948, 953, 957, 973, 1005], "ζ = 1/2": [59, 59, 60, 60, 88, 88, 91, 91, 101, 101, 110, 110, 112, 112, 120, 120, 123, 123, 131, 131, 135, 135, 143, 143, 146, 146, 154, 154, 160, 160, "…", 919, 919, 937, 937, 945, 945, 951, 951, 987, 987]}}, "density_of_states": {"bin_width_cm-1": 100, "percent_of_modes": [8, 23, 22, 8, 9, 11, 0, 0, 9, 9, 0]}, "mean_frequency_cm-1": 395, "mean_frequency_by_element_cm-1": {"Ca": 212, "La": 136, "Si": 593, "O": 443}, "debye_temperature_of_the_mean_frequency_K": 758, "widest_gap_cm-1": 281, "branch_groups": [{"branches": 68, "range_cm-1": [0, 341], "kinetic_energy_percent": {"O": 49, "La": 35}}, {"branches": 34, "range_cm-1": [358, 568], "kinetic_energy_percent": {"O": 85, "Si": 14}}, {"branches": 24, "range_cm-1": [849, 1014], "kinetic_energy_percent": {"O": 67, "Si": 32}}], "zero_point_energy_meV_per_atom": 73.5, "vibrational_free_energy_meV_per_atom": {"50 K": 73, "100 K": 72, "200 K": 62, "298 K": 45, "600 K": -42, "1000 K": -212}, "vibrational_entropy_J_per_K_mol_atoms": {"50 K": 1.4, "100 K": 5.4, "200 K": 13.4, "298 K": 20.0, "600 K": 34.4, "1000 K": 46.4}, "isochoric_heat_capacity_J_per_K_mol_atoms": {"50 K": 3.3, "100 K": 8.4, "200 K": 14.8, "298 K": 18.2, "600 K": 22.5, "1000 K": 24.0}, "isochoric_specific_heat_at_298_K_J_per_g_K": 0.431, "mean_on_site_force_constant_N_per_m": {"Ca": 125, "La": 193, "Si": 745, "O": 251}, "rms_displacement_along_one_axis_at_298_K_Å": {"Ca": 0.091, "La": 0.072, "Si": 0.067, "O": 0.097}, "rms_displacement_along_one_axis_at_0_K_Å": {"Ca": 0.049, "La": 0.033, "Si": 0.041, "O": 0.06}, "rms_displacement_by_axis_at_298_K_Å": {"Ca": {"c": 0.068, "perpendicular to c": 0.1}, "La": {"c": 0.067, "perpendicular to c": 0.074}, "Si": {"c": 0.068, "perpendicular to c": 0.066}, "O": {"c": 0.096, "perpendicular to c": 0.097}}}, "ground_state": {"method": "r²SCAN", "program": "dft", "energy_above_hull_meV_per_atom": 0, "magnetic_order": "none"}, "notes_on_the_results": {"notes": ["The optical frequencies at Γ are without the shift of the longitudinal modes, which takes none above the highest.", "The zone's boundary is listed only where a wave doubles the cell. The softest mode there has 49% of its kinetic energy on La and 42% on O. O moves furthest."]}, "run_times": {"this_property": ["r²SCAN single point, 190 runs: from 16 s (42 atoms, 48 k-points) to 2.6 min (84 atoms, 24 k-points) on 16 vCPUs, summing to 4.4 h.", "r²SCAN DFPT permittivity and Born charges with their ground state (42 atoms, 36 k-points, further k-points of its own for the field's response): 5 s on one H100 GPU.", "phonopy, phonon spectrum and thermal properties from given force constants (42 atoms): 12 s on 4 vCPUs (AMD EPYC).", "phonopy, phonon density of states from given force constants (42 atoms): 6 s on 4 vCPUs (AMD EPYC).", "phonopy, phonon dispersion from given force constants (42 atoms): 2 s on 4 vCPUs (AMD EPYC).", "Together these used 70 vCPU-hours and 5 s of an H100."]}}